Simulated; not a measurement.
{"formula": "Ra2SrSc2O6", "space_group": "I4/mmm", "property": "spin–orbit splittings at the band edges", "method": {"name": "r²SCAN with spin–orbit coupling", "program": "dft", "known_error": "In our tests on 11 semiconductors with no atom heavier than tellurium, r²SCAN's split-off energies were typically 5% under the measured ones (in Carrier and Wei, arXiv:cond-mat/0403409), while its gaps are usually too narrow, and its spin splittings have had only one test against measurement (Sakano et al., arXiv:1205.3005)."}, "notes": ["The bands, and so the gap, were made self-consistent with spin–orbit coupling, with no atom moved.", "The crystal has an inversion, which with time reversal keeps every level twofold, so no band's spins are split.", "Coordinates of k are in the reciprocal axes of the conventional cell.", "The remaining notes are on the crystal's structure and ground state.", "Nearly all the compounds of Ra from which the hull is built are copies of like elements' compounds, so a missing competing phase is likelier than usual.", "The gap in r²SCAN is typically 20 to 30% too narrow, by our tests."], "structure": {"cell": {"a": 4.144, "c": 21.255}, "sites": [["Ra", "4e", 0, 0, 0.1793], ["Sr", "2a", 0, 0, 0], ["Sc", "4e", 0, 0, 0.4057], ["O", "4e", 0, 0, 0.3125], ["O", "8g", 0, 0.5, 0.0771]], "relaxed_in": "r²SCAN", "starting_structure": "a guess, made by putting other elements into another crystal's structure, with its cell estimated from like compounds, by learned potentials and a fit to DFT's volumes"}, "values": {"r²SCAN_gap_without_the_coupling_eV": 3.03, "r²SCAN_gap_with_the_coupling_eV": 3.03, "valence_top_at": "zone-boundary point k = (0.5, 0.5, 0.5)", "conduction_bottom_at": "zone-boundary point k = (0.5, 0.5, 0.5)", "valence_spin_splitting_meV": 0, "valence_spin_splitting_coefficient_α_eV_Å": 0, "conduction_spin_splitting_meV": 0, "conduction_spin_splitting_coefficient_α_eV_Å": 0}, "ground_state": {"method": "r²SCAN", "program": "dft", "energy_above_hull_meV_per_atom": 0, "magnetic_order": "none"}, "notes_on_the_results": {"notes": ["Without the coupling, neither edge is a threefold level that lies clear of the other bands, so no split-off energy is given."]}, "run_times": {"this_property": ["r²SCAN+SOC single point with band energies (11 atoms, 64 k-points, with a search for the band edges over many further k-points): 60 s on 16 vCPUs (Intel Xeon)."]}}